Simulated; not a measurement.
{"material": "amorphous Si₆₁Al₃₉ oxide", "family": "silicate glasses and oxynitrides", "design": {"base": "Al", "second": "Si", "second_percent": 61, "third": null, "third_percent": 0, "fourth": null, "fourth_percent": 0, "nitrogen": 0}, "nominal_atomic_percent": {"Al": 13.9, "O": 64.35, "Si": 21.75}, "method": "One cell of this glass, which learned potentials quenched from the melt and DFT then relaxed. One cell's values scatter about the glass's. Springs kept the hot anions from pairing. So fast a quench leaves more disorder than a real glass has, and the composition may really crystallise or unmix. VASP then calculated the cells in r²SCAN+rVV10 at one k-point, without spin. A learned potential proposes how the ions follow a strain or a field, and directions in which it slides are pinned. That can leave one cell's modulus a fifth too high. The moduli are Voigt's averages, an upper bound. Neighbours are counted within 1.32 times the cation's usual distance to its three nearest anions, and their means are over the cations. The mean bond length averages each kind of bond's median. The formation energy is from the elements' crystals and molecules, with no correction. The electrons' responses are plain r²SCAN's. The spectrum is of independent electrons on a finer mesh, with the empty bands raised by HSE06's shift. Tauc's line is fitted where α is 30,000 to 200,000 per cm, and no gap is given where it ends well below the cells' lowest transitions. The index is at 633 nm, from ε∞ in a finite field, with that spectrum's dispersion.", "check_against_measurements": {"summary": "Against measurements on dense films and bulk glasses of oxides and oxynitrides, this method's mean error, and its root-mean-square error in a change, were: density 1% low and 5% (45 cases); Young's modulus 18% low and 21% (29 cases); index 1% high and 3% (34 cases); dielectric constant κ 3% low and 37% (76 cases); Tauc gap 13% low and 23% (31 cases, and 1 with no value). Over amorphous materials of all sorts, they were 1% high and 2% for 50 bond lengths, and 1% high and 13% for 53 coordination numbers. No formation energy or thermal conductivity was compared.", "properties": {"density": {"bar": "met", "least_change_taken_as_resolved": "12%"}, "Young's modulus": {"bar": "missed, with an error in a change of 21% (23% among films), against a bar of 11% and 64% for predicting no change", "least_change_taken_as_resolved": "26%"}, "refractive index": {"bar": "missed, with an error in a change of 4.1% among films, against a bar of 3.5% and 19% for predicting no change", "least_change_taken_as_resolved": "7%"}, "dielectric constant κ": {"bar": "missed, with an error in a change of 37% (45% among films), against a bar of 15% and 90% for predicting no change", "least_change_taken_as_resolved": "57%"}, "Tauc gap": {"bar": "missed, with an error in a change of 23%, against a bar of 9% and 39% for predicting no change", "least_change_taken_as_resolved": "26%"}, "mean bond length": {"bar": "missed, with an error in a change of 2.7% among films, against a bar of 2% and 22% for predicting no change", "least_change_taken_as_resolved": "4%"}, "mean coordination number": {"bar": "missed, with an error in a change of 13% (15% among films), against a bar of 10% and 69% for predicting no change", "least_change_taken_as_resolved": "17%"}}}, "atoms_in_the_cell": {"Al": 14, "O": 65, "Si": 22}, "density_g_per_cm3": 2.47, "youngs_modulus_gpa": 71.932, "mean_coordination": 4.083, "mean_bond_length_angstrom": 1.679, "formation_energy_ev_per_atom": -2.994, "static_dielectric_constant": 5.6, "refractive_index": 1.528, "tauc_gap_ev": 6.449, "bulk_modulus_gpa": 49.151, "shear_modulus_gpa": 28.634, "electronic_dielectric_constant": 2.306, "hse06_gap_between_levels_at_gamma_ev": 5.906, "failures": [], "structure_from_the_learned_potential": {"cubic_cell_side_angstrom": 11.114, "positions_angstrom": {"Al": [[3.371, 2.435, 5.479], [9.554, 8.868, 7.846], [7.865, 1.39, 8.788], [6.729, 7.312, 7.156], [1.649, 3.724, 3.76], [7.332, 4.97, 1.457], [6.364, 9.934, 9.852], [0.914, 5.209, 1.689], [0.692, 0.724, 4.214], [7.014, 9.289, 2.875], [1.022, 6.851, 3.868], [7.26, 10.442, 6.913], [1.87, 7.201, 0.393], [9.389, 10.992, 10.555]], "O": [[0.428, 7.776, 10.674], [4.886, 10.086, 10.692], [6.467, 6.125, 0.416], [10.816, 3.036, 0.289], [3.788, 5.413, 6.858], [3.343, 5.51, 9.318], [10.577, 10.635, 3.215], [10.997, 8.116, 4.282], [1.603, 3.34, 9.215], [8.285, 3.976, 0.388], [5.713, 6.507, 8.303], [0.61, 5.103, 3.56], [10.586, 10.027, 7.138], [8.89, 7.2, 11.098], [7.393, 3.637, 7.135], [0.844, 5.627, 8.41], [2.073, 6.614, 5.214], [6.384, 10.747, 5.525], [6.536, 1.973, 4.38], [9.817, 4.641, 9.503], [3.101, 4.173, 4.676], [9.102, 0.158, 1.122], [11.097, 1.56, 7.849], [7.502, 6.125, 6.179], [2.164, 0.826, 9.042], [4.925, 2.791, 6.187], [10.542, 0.958, 5.395], [4.19, 0.714, 4.569], [8.221, 6.228, 2.365], [8.747, 1.826, 3.144], [6.299, 1.613, 8.175], [10.066, 8.24, 1.953], [8.53, 9.371, 3.759], [8.398, 3.908, 4.785], [9.907, 7.154, 8.563], [6.864, 3.804, 2.629], [3.698, 8.83, 8.709], [2.256, 10.0, 10.716], [7.096, 8.721, 1.222], [6.296, 8.089, 3.877], [5.882, 10.082, 8.071], [9.049, 2.112, 9.786], [3.892, 9.074, 4.278], [8.629, 0.515, 7.347], [0.056, 1.606, 2.443], [7.937, 8.761, 7.169], [9.57, 9.295, 9.637], [1.618, 5.411, 11.056], [9.711, 5.005, 6.885], [6.896, 8.273, 9.829], [5.206, 3.938, 8.537], [2.357, 2.306, 6.875], [11.069, 0.158, 10.379], [4.537, 6.418, 4.57], [1.832, 2.107, 4.332], [7.721, 11.063, 9.843], [3.564, 10.281, 6.553], [5.246, 8.24, 6.392], [6.161, 10.829, 2.944], [1.658, 3.559, 1.936], [1.812, 10.58, 4.544], [1.639, 6.839, 2.118], [3.406, 7.814, 0.002], [1.87, 1.355, 0.505], [10.459, 5.637, 1.206]], "Si": [[4.985, 7.953, 4.679], [9.703, 0.759, 2.444], [9.459, 6.784, 1.586], [4.571, 5.396, 8.276], [7.084, 7.557, 0.133], [1.534, 2.046, 8.183], [9.452, 3.471, 10.591], [0.835, 2.351, 1.186], [3.346, 5.668, 5.361], [1.535, 0.277, 10.419], [10.307, 0.498, 6.893], [8.215, 4.689, 6.196], [10.36, 5.491, 8.268], [5.885, 0.52, 4.286], [5.891, 2.983, 7.425], [10.083, 7.84, 10.139], [3.612, 9.189, 10.335], [3.315, 10.425, 4.947], [10.029, 9.038, 3.396], [1.866, 4.915, 9.496], [4.518, 9.379, 7.457], [7.641, 2.929, 3.699]]}}, "structure_relaxed_by_dft": {"cubic_cell_side_angstrom": 11.103, "positions_angstrom": {"Al": [[3.364, 2.429, 5.464], [9.549, 8.86, 7.842], [7.871, 1.4, 8.773], [6.739, 7.313, 7.15], [1.651, 3.715, 3.755], [7.296, 4.98, 1.47], [6.356, 9.935, 9.838], [0.912, 5.203, 1.691], [0.691, 0.722, 4.196], [7.015, 9.288, 2.872], [1.023, 6.84, 3.87], [7.246, 10.449, 6.919], [1.874, 7.193, 0.404], [9.373, 10.901, 10.563]], "O": [[0.426, 7.748, 10.669], [4.875, 10.083, 10.673], [6.432, 6.136, 0.432], [10.793, 3.045, 0.287], [3.785, 5.41, 6.864], [3.359, 5.497, 9.328], [10.58, 10.618, 3.212], [10.977, 8.094, 4.281], [1.599, 3.338, 9.206], [8.271, 4.021, 0.399], [5.731, 6.488, 8.289], [0.612, 5.093, 3.565], [10.589, 10.022, 7.146], [8.868, 7.177, 11.09], [7.379, 3.646, 7.107], [0.867, 5.63, 8.387], [2.076, 6.614, 5.214], [6.369, 10.724, 5.524], [6.552, 1.96, 4.393], [9.833, 4.696, 9.526], [3.092, 4.17, 4.68], [9.088, 0.114, 1.131], [11.079, 1.579, 7.832], [7.537, 6.144, 6.171], [2.154, 0.82, 9.023], [4.916, 2.79, 6.165], [10.529, 0.954, 5.377], [4.187, 0.708, 4.568], [8.193, 6.23, 2.382], [8.739, 1.833, 3.122], [6.308, 1.59, 8.131], [10.034, 8.241, 1.949], [8.523, 9.39, 3.765], [8.403, 3.91, 4.767], [9.903, 7.145, 8.543], [6.835, 3.796, 2.628], [3.686, 8.801, 8.702], [2.233, 9.977, 10.697], [7.105, 8.729, 1.218], [6.305, 8.085, 3.873], [5.871, 10.069, 8.065], [9.011, 2.189, 9.745], [3.895, 9.057, 4.275], [8.626, 0.518, 7.331], [0.051, 1.595, 2.434], [7.929, 8.77, 7.172], [9.558, 9.261, 9.64], [1.611, 5.406, 11.05], [9.721, 4.969, 6.881], [6.887, 8.274, 9.813], [5.206, 3.917, 8.526], [2.353, 2.305, 6.858], [11.029, 0.166, 10.346], [4.545, 6.402, 4.57], [1.839, 2.097, 4.315], [7.729, 11.05, 9.82], [3.556, 10.26, 6.549], [5.249, 8.225, 6.387], [6.153, 10.817, 2.941], [1.649, 3.554, 1.933], [1.807, 10.566, 4.536], [1.632, 6.835, 2.126], [3.413, 7.805, 0.02], [1.848, 1.346, 0.492], [10.442, 5.629, 1.227]], "Si": [[4.994, 7.939, 4.676], [9.686, 0.744, 2.443], [9.435, 6.774, 1.596], [4.582, 5.382, 8.277], [7.068, 7.558, 0.132], [1.53, 2.048, 8.17], [9.431, 3.509, 10.582], [0.821, 2.35, 1.178], [3.347, 5.661, 5.365], [1.511, 0.268, 10.395], [10.3, 0.503, 6.882], [8.22, 4.69, 6.18], [10.368, 5.49, 8.253], [5.88, 0.517, 4.286], [5.888, 2.971, 7.401], [10.07, 7.8, 10.132], [3.602, 9.177, 10.327], [3.31, 10.408, 4.943], [10.019, 9.03, 3.398], [1.875, 4.913, 9.489], [4.512, 9.358, 7.453], [7.633, 2.927, 3.691]]}}, "run_times": ["melt and quench on the learned potential PET-MAD-S 1.6, 6 runs (101 atoms): 3,307 to 7,865 s each on 4 vCPUs (AMD EPYC, Intel Xeon).", "r²SCAN+rVV10 relaxation in VASP, 6 runs (101 atoms): 282 to 441 s each on 16 vCPUs (AMD EPYC).", "r²SCAN response to a field in VASP, 4 runs (101 atoms): 672 to 933 s each on 16 vCPUs (AMD EPYC, Intel Xeon).", "r²SCAN response to a field in VASP (again, by damped steps, as the Born charges had missed their sum rule), 3 runs (101 atoms): 926 to 2,044 s each on 16 vCPUs (AMD EPYC, Intel Xeon).", "r²SCAN+rVV10 force constants in VASP, 4 runs (101 atoms): 459 to 952 s each on 16 vCPUs (AMD EPYC).", "r²SCAN+rVV10 elastic constants in VASP, 6 runs (101 atoms): 678 to 1,161 s each on 16 vCPUs (AMD EPYC, Intel Xeon).", "HSE06 levels in VASP, 4 runs (101 atoms): 104 to 144 s each on 16 vCPUs (AMD EPYC, Intel Xeon).", "r²SCAN optical spectrum in VASP, 4 runs (101 atoms): 333 to 418 s each on 16 vCPUs (AMD EPYC, Intel Xeon)."]}